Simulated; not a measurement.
{"formula": "Sr3Al2TaO9", "space_group": "P-3m1", "property": "altermagnetism and spin splitting", "method": {"name": "r²SCAN", "program": "dft", "known_error": "Its classing of a given order agreed with a second analysis for all 137 antiferromagnets in our tests, so it is as sure as the calculated order and structure."}, "notes": ["These values belong to the calculated collinear order, which may well not be the real one, and another order would have others.", "The values leave out spin–orbit coupling.", "The remaining notes are on the crystal's structure and ground state.", "r²SCAN can give a metal moments that are too large, or that the real one lacks, and can choose the wrong order."], "caution": "The crystal's structure or ground state is in some doubt; see the notes after the results.", "values": {"is_altermagnet": false, "largest_spin_moment_within_a_sphere_μB": 0.23}, "structure": {"cell": {"a": 5.453, "c": 6.727}, "sites": [["Sr", "1a", 0, 0, 0], ["Sr", "2d", "1/3", "2/3", 0.3227], ["Al", "2d", "1/3", "2/3", 0.8384], ["Ta", "1b", 0, 0, 0.5], ["O", "3e", 0.5, 0, 0], ["O", "6i", 0.1699, 0.8301, 0.6708]], "relaxed_in": "r²SCAN", "starting_structure": "a calculated one from the Alexandria database"}, "ground_state": {"method": "r²SCAN", "program": "dft", "energy_above_hull_meV_per_atom": 37, "magnetic_order": "antiferromagnetic", "kind_of_order_is_decided_in_this_method": false}, "notes_on_the_results": {"notes": ["In the calculated order, spins are parallel out to 5.45 Å, and opposed in all of the O1–O1 pairs at 6.73 Å and in none at 7.21 Å. An element's sites are numbered as they come in the structure. The real crystal's pattern can be another.", "It isn't an altermagnet, since a translation takes one spin's atoms to the other's, which makes the two spins' bands the same at every k-point. None of the orders that were searched is one.", "The remaining notes are on the crystal's structure and ground state.", "The magnetic order is undecided, since the lowest states are too close to rank with confidence.", "The ground state's Fermi level lies about 0.3 eV below a gap of about 4.1 eV, with 2 holes between them for every 30 atoms. The crystal's carriers and moments are those of holes in its anions' p bands. A functional without exact exchange spreads such holes too far, and so can a hybrid on the same symmetric structure. A real crystal would probably trap them, on single anions or in bonds between two, and not be a magnetic metal."]}}